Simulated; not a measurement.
{"formula": "YScZr2", "space_group": "Amm2", "property": "electric field gradients and quadrupole couplings", "method": {"name": "r²SCAN", "program": "dft", "known_error": "In our tests on 74 crystals, 83 quadrupole couplings of various elements lay typically 10% from the measured ones, and within 25% four times in five, though small ones can be far off."}, "notes": ["The gradients are for atoms at rest. Vzz is the tensor's principal value of largest size. A coupling is the size of eQVzz/h, for the isotope's tabulated quadrupole moment Q (Stone, IAEA, INDC(NDS)-0833, 2021). A site's number counts its element's sites in the structure's order."], "caution": "Some of these results are doubtful; see the notes after them.", "structure": {"cell": {"a": 5.124, "b": 3.302, "c": 12.212}, "sites": [["Y", "2a", 0, 0, 0], ["Sc", "2b", 0.5, 0, 0.3526], ["Zr", "2a", 0, 0, 0.7344], ["Zr", "2b", 0.5, 0, 0.6314]], "relaxed_in": "r²SCAN", "starting_structure": "a calculated one from the Alexandria database"}, "values": {"sites": {"Y": {"Vzz_1e21_V_per_m2": 1.27, "asymmetry": 0.79}, "Sc": {"Vzz_1e21_V_per_m2": 1.08, "asymmetry": 0.7, "Vzz_axis": "along c (towards a neighbouring Zr)", "isotope": "45Sc", "quadrupole_coupling_size_MHz": 5.76, "highest_NQR_line_MHz": 1.17}, "Zr1": {"Vzz_1e21_V_per_m2": -5.72, "asymmetry": 0.1, "isotope": "91Zr", "quadrupole_coupling_size_MHz": 24.3, "highest_NQR_line_MHz": 7.29}, "Zr2": {"Vzz_1e21_V_per_m2": 5.45, "asymmetry": 0.95, "isotope": "91Zr", "quadrupole_coupling_size_MHz": 23.2, "highest_NQR_line_MHz": 6.19}}}, "ground_state": {"method": "r²SCAN", "program": "dft", "energy_above_hull_meV_per_atom": 60, "magnetic_order": "none"}, "notes_on_the_results": {"notes": ["At Y, Zr1 and Zr2, a coarser mesh of k-points may change the gradient by up to a quarter, or by 0.04 × 10²¹ V/m² where it is small.", "Where the asymmetry is near 1, Vzz's sign and axis say little."]}, "run_times": {"this_property": ["r²SCAN single point with electric field gradients, 2 runs (4 atoms): 25 s (3,888 k-points) and 50 s (9,996 k-points) on 16 vCPUs (Intel Xeon)."]}}